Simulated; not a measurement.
{"formula": "KF", "space_group": "Pm-3m", "property": "dielectric response", "method": {"name": "r²SCAN perturbation theory, at 0 K", "program": "dft", "known_error": "In our tests against measurements, in r²SCAN, electronic permittivities of main-group and closed-shell compounds were typically 4% too high (65 crystals), and static ones under 20 were 4% off (85, mostly measured at room temperature)."}, "notes": ["The indices and the reflectance, at normal incidence, hold well below the gap and above the vibrations, and the polarisability is by Clausius and Mossotti's relation.", "The listed frequencies are harmonic, at Γ and transverse, with each degenerate set given once. Stability away from Γ wasn't calculated.", "The remaining notes are on the crystal's structure and ground state.", "A real form can lie above another if it is made at high pressure or temperature. DFT can also misrank two forms, as r²SCAN puts rutile above anatase, and hcp Co above bcc.", "The gap of a halide in r²SCAN is typically 25 to 35% too narrow, by our tests."], "values": {"static_permittivity": 8.21, "electronic_permittivity": 2.11, "ionic_permittivity": 6.1, "refractive_index": 1.45, "principal_refractive_indices": [1.453, 1.453, 1.453], "birefringence": 0.0, "reflectance_below_the_gap": 0.034, "electronic_polarisability_Å3_per_formula_unit": 2.07, "static_permittivity_tensor": [[8.21, 0, 0], [0, 8.21, 0], [0, 0, 8.21]], "electronic_permittivity_tensor": [[2.11, 0, 0], [0, 2.11, 0], [0, 0, 2.11]], "born_charges_e": [{"site": "K", "mean": 1.17}, {"site": "F", "mean": -1.17}], "infrared_active_frequencies_cm-1": [164], "permittivity_that_each_adds": [6.1], "other_optical_frequencies_cm-1": [], "highest_polar_longitudinal_frequency_cm-1": 323}, "measured": ["Measured on KF (Fm-3m): electronic permittivity 1.85.", "Measured on KF (Fm-3m): electronic permittivity 1.8 (from n squared).", "Measured on KF (Fm-3m): highest zone-centre phonon 185.8 cm⁻¹.", "Measured on KF (Fm-3m): refractive index 1.352 (single crystal, at 589 nm, 298 K).", "Measured on KF (Fm-3m): refractive index 1.361 (at 589 nm).", "Measured on KF (NaCl type, Fm-3m): static permittivity 5.5 (infrared reflectivity oscillator fit).", "Measured on KF (Fm-3m): static permittivity 5.46.", "Measured on KF (cubic, Fm-3m): zone-centre LO phonon 326 cm⁻¹.", "Measured on KF (Fm-3m): zone-centre LO phonon 330 cm⁻¹."], "structure": {"cell": {"a": 3.179}, "sites": [["K", "1a", 0, 0, 0], ["F", "1b", 0.5, 0.5, 0.5]], "relaxed_in": "r²SCAN", "starting_structure": "a calculated one from the Materials Project"}, "ground_state": {"method": "r²SCAN", "program": "dft", "energy_above_hull_meV_per_atom": 57, "magnetic_order": "none"}, "notes_on_the_results": {"notes": ["The ions' part of the static permittivity comes from the vibration at 164 cm⁻¹, whose kinetic energy is 67% F and 33% K.", "The structure's symmetry forbids piezoelectricity.", "The remaining notes are on the crystal's structure and ground state.", "The crystal lies 57 meV per atom above another structure of this formula, a measured one (COD 9008652) in space group Fm-3m."]}, "run_times": {"this_property": ["r²SCAN DFPT Γ-point phonons, permittivity and Born charges with their ground state (2 atoms, 256 k-points, further k-points of its own for the field's response): 11 s on 4 vCPUs (Intel Xeon)."]}}